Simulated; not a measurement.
{"series": "Fluorite oxides, in a cell of 32 formula units, as a (001) film at -1% strain", "what_changes": "the host", "about": "These values are gathered from the members' own records, and the series may have further members that aren't given here. A pair of members is compared in the methods that have both. The methods disagree on it if two put it in opposite orders, each by more than any stated margin, and it's otherwise too close to tell if one is within that margin. Signs are counted likewise. A percentage is null where the mean size is within the margin. Agreement between methods doesn't show that they're right.", "quantities": [{"quantity": "the monoclinic (P2₁/c) phase's energy over that of the polar phase in the film's named orientation, in meV per formula unit", "methods_and_checks": ["DFT, from structures that the learned potential PET-MAD proposed. Each semilocal functional has its own relaxations, and any other method is a single point on those of r²SCAN+rVV10. A film is a bulk cell, strained from its own composition's stress-free polar phase. This phase takes its lowest orientation on that plane in r²SCAN+rVV10, while the polar one that it's set against isn't turned. The other methods mostly keep that orientation, which needn't be their lowest. The nearest checks against measurements follow, for r²SCAN+rVV10. The tetragonal phase's energy over the monoclinic's at 0 K, against the heats of that change in hot HfO2 and ZrO2: 28% too high on 2 values (mark 30%); the change is 98% off. This missed our marks. Whether the dopants with which one lab found a high remanent polarisation (Y, La, Sr, Ba, Nd, Sm and Er) favour polar over monoclinic HfO2, at 6.25%, more than those with a low one (Al, Ga, In, Mg, Co and Ni): 42 of 42 pairs go the right way. This met our marks. The order within either group wasn't tested. Which way HfO2's phases move with more Y, Sr, Ba, Mg or Ce, against experiment: 5 of 6 go the right way. This met our marks. The wrong one is Mg's."], "members": [{"member": "Hf0.5Zr0.5O2", "r²SCAN+rVV10": -31.8, "r²SCAN": -46.6, "PBEsol": -48.0, "LDA": -36.1, "HSE06": -53.6}, {"member": "HfO2", "r²SCAN+rVV10": -36.7, "r²SCAN": -52.2, "PBEsol": -52.2, "LDA": -41.6, "HSE06": -56.5, "RPA@r²SCAN": -34.5}, {"member": "ZrO2", "r²SCAN+rVV10": -27.6, "r²SCAN": -42.0, "PBEsol": -44.3, "LDA": -31.3, "HSE06": -50.4, "RPA@r²SCAN": -30.2}], "agreement": {"margin": 2.0, "all methods": {"on_each_member's_sign": {"agree": 3, "disagree": 0}, "on_each_pair's_order": {"agree": 3, "disagree": 0}}, "r²SCAN against r²SCAN+rVV10": {"on_each_member's_sign": {"agree": 3, "disagree": 0}, "on_each_pair's_order": {"agree": 3, "disagree": 0}, "mean_difference": -14.9, "mean_absolute_difference_as_percent_of_the_mean_size": 46.5, "mean_absolute_difference_in_changes_between_members_as_percent_of_their_mean_size": 12.1}, "PBEsol against r²SCAN+rVV10": {"on_each_member's_sign": {"agree": 3, "disagree": 0}, "on_each_pair's_order": {"agree": 3, "disagree": 0}, "mean_difference": -16.1, "mean_absolute_difference_as_percent_of_the_mean_size": 50.4, "mean_absolute_difference_in_changes_between_members_as_percent_of_their_mean_size": 13.2}, "LDA against r²SCAN+rVV10": {"on_each_member's_sign": {"agree": 3, "disagree": 0}, "on_each_pair's_order": {"agree": 3, "disagree": 0}, "mean_difference": -4.3, "mean_absolute_difference_as_percent_of_the_mean_size": 13.4, "mean_absolute_difference_in_changes_between_members_as_percent_of_their_mean_size": 13.2}, "HSE06 against r²SCAN+rVV10": {"on_each_member's_sign": {"agree": 3, "disagree": 0}, "on_each_pair's_order": {"agree": 3, "disagree": 0}, "mean_difference": -21.5, "mean_absolute_difference_as_percent_of_the_mean_size": 67.0, "mean_absolute_difference_in_changes_between_members_as_percent_of_their_mean_size": 33.0}, "RPA@r²SCAN against r²SCAN+rVV10": {"on_each_member's_sign": {"agree": 2, "disagree": 0}, "on_each_pair's_order": {"agree": 1, "disagree": 0}, "mean_difference": -0.2, "mean_absolute_difference_as_percent_of_the_mean_size": 7.5, "mean_absolute_difference_in_changes_between_members_as_percent_of_their_mean_size": 52.7}}}, {"quantity": "the tetragonal (P4₂/nmc) phase's energy over that of the polar phase in the film's named orientation, in meV per formula unit", "methods_and_checks": ["DFT, from structures that the learned potential PET-MAD proposed. Each semilocal functional has its own relaxations, and any other method is a single point on those of r²SCAN+rVV10. A film is a bulk cell, strained from its own composition's stress-free polar phase. This phase takes its lowest orientation on that plane in r²SCAN+rVV10, while the polar one that it's set against isn't turned. The other methods mostly keep that orientation, which needn't be their lowest. The nearest checks against measurements follow, for r²SCAN+rVV10. The tetragonal phase's energy over the monoclinic's at 0 K, against the heats of that change in hot HfO2 and ZrO2: 28% too high on 2 values (mark 30%); the change is 98% off. This missed our marks. Whether the dopants with which one lab found a high remanent polarisation (Y, La, Sr, Ba, Nd, Sm and Er) favour polar over monoclinic HfO2, at 6.25%, more than those with a low one (Al, Ga, In, Mg, Co and Ni): 42 of 42 pairs go the right way. This met our marks. The order within either group wasn't tested. Which way HfO2's phases move with more Y, Sr, Ba, Mg or Ce, against experiment: 5 of 6 go the right way. This met our marks. The wrong one is Mg's."], "members": [{"member": "Hf0.5Zr0.5O2", "r²SCAN+rVV10": 54.1, "r²SCAN": 57.0, "PBEsol": 50.4, "LDA": 39.3, "HSE06": 53.1}, {"member": "HfO2", "r²SCAN+rVV10": 82.8, "r²SCAN": 84.7, "PBEsol": 76.3, "LDA": 69.3, "HSE06": 76.5, "RPA@r²SCAN": 75.0}, {"member": "ZrO2", "r²SCAN+rVV10": 26.1, "r²SCAN": 29.8, "PBEsol": 25.1, "LDA": 9.9, "HSE06": 30.8, "RPA@r²SCAN": 25.8}], "agreement": {"margin": 2.0, "all methods": {"on_each_member's_sign": {"agree": 3, "disagree": 0}, "on_each_pair's_order": {"agree": 3, "disagree": 0}}, "r²SCAN against r²SCAN+rVV10": {"on_each_member's_sign": {"agree": 3, "disagree": 0}, "on_each_pair's_order": {"agree": 3, "disagree": 0}, "mean_difference": 2.83, "mean_absolute_difference_as_percent_of_the_mean_size": 5.2, "mean_absolute_difference_in_changes_between_members_as_percent_of_their_mean_size": 3.2}, "PBEsol against r²SCAN+rVV10": {"on_each_member's_sign": {"agree": 3, "disagree": 0}, "on_each_pair's_order": {"agree": 3, "disagree": 0}, "mean_difference": -3.73, "mean_absolute_difference_as_percent_of_the_mean_size": 6.9, "mean_absolute_difference_in_changes_between_members_as_percent_of_their_mean_size": 9.7}, "LDA against r²SCAN+rVV10": {"on_each_member's_sign": {"agree": 3, "disagree": 0}, "on_each_pair's_order": {"agree": 3, "disagree": 0}, "mean_difference": -14.8, "mean_absolute_difference_as_percent_of_the_mean_size": 27.3, "mean_absolute_difference_in_changes_between_members_as_percent_of_their_mean_size": 4.8}, "HSE06 against r²SCAN+rVV10": {"on_each_member's_sign": {"agree": 3, "disagree": 0}, "on_each_pair's_order": {"agree": 3, "disagree": 0}, "mean_difference": -0.867, "mean_absolute_difference_as_percent_of_the_mean_size": 7.4, "mean_absolute_difference_in_changes_between_members_as_percent_of_their_mean_size": 19.4}, "RPA@r²SCAN against r²SCAN+rVV10": {"on_each_member's_sign": {"agree": 2, "disagree": 0}, "on_each_pair's_order": {"agree": 1, "disagree": 0}, "mean_difference": -4.05, "mean_absolute_difference_as_percent_of_the_mean_size": 7.4, "mean_absolute_difference_in_changes_between_members_as_percent_of_their_mean_size": 13.2}}}, {"quantity": "the best-oriented polar phase's energy over that of the polar phase in the film's named orientation, in meV per formula unit", "methods_and_checks": ["DFT, from structures that the learned potential PET-MAD proposed. Each semilocal functional has its own relaxations, and any other method is a single point on those of r²SCAN+rVV10. A film is a bulk cell, strained from its own composition's stress-free polar phase. This phase takes its lowest orientation on that plane in r²SCAN+rVV10, while the polar one that it's set against isn't turned. The other methods mostly keep that orientation, which needn't be their lowest. The nearest checks against measurements follow, for r²SCAN+rVV10. The tetragonal phase's energy over the monoclinic's at 0 K, against the heats of that change in hot HfO2 and ZrO2: 28% too high on 2 values (mark 30%); the change is 98% off. This missed our marks. Whether the dopants with which one lab found a high remanent polarisation (Y, La, Sr, Ba, Nd, Sm and Er) favour polar over monoclinic HfO2, at 6.25%, more than those with a low one (Al, Ga, In, Mg, Co and Ni): 42 of 42 pairs go the right way. This met our marks. The order within either group wasn't tested. Which way HfO2's phases move with more Y, Sr, Ba, Mg or Ce, against experiment: 5 of 6 go the right way. This met our marks. The wrong one is Mg's."], "members": [{"member": "Hf0.5Zr0.5O2", "r²SCAN+rVV10": 0.0, "r²SCAN": 0.0, "PBEsol": 0.0, "LDA": 0.0, "HSE06": 0.0}, {"member": "HfO2", "r²SCAN+rVV10": 0.0, "r²SCAN": 0.0, "PBEsol": 0.0, "LDA": 0.0, "HSE06": 0.0, "RPA@r²SCAN": 0.0}, {"member": "ZrO2", "r²SCAN+rVV10": 0.0, "r²SCAN": 0.0, "PBEsol": 0.0, "LDA": 0.0, "HSE06": 0.0, "RPA@r²SCAN": 0.0}], "agreement": {"margin": 2.0, "all methods": {"on_each_member's_sign": {"agree": 0, "disagree": 0, "too_close_to_tell": 3}, "on_each_pair's_order": {"agree": 0, "disagree": 0, "too_close_to_tell": 3}}, "r²SCAN against r²SCAN+rVV10": {"on_each_member's_sign": {"agree": 0, "disagree": 0, "too_close_to_tell": 3}, "on_each_pair's_order": {"agree": 0, "disagree": 0, "too_close_to_tell": 3}, "mean_difference": 0.0, "mean_absolute_difference_as_percent_of_the_mean_size": null, "mean_absolute_difference_in_changes_between_members_as_percent_of_their_mean_size": null}, "PBEsol against r²SCAN+rVV10": {"on_each_member's_sign": {"agree": 0, "disagree": 0, "too_close_to_tell": 3}, "on_each_pair's_order": {"agree": 0, "disagree": 0, "too_close_to_tell": 3}, "mean_difference": 0.0, "mean_absolute_difference_as_percent_of_the_mean_size": null, "mean_absolute_difference_in_changes_between_members_as_percent_of_their_mean_size": null}, "LDA against r²SCAN+rVV10": {"on_each_member's_sign": {"agree": 0, "disagree": 0, "too_close_to_tell": 3}, "on_each_pair's_order": {"agree": 0, "disagree": 0, "too_close_to_tell": 3}, "mean_difference": 0.0, "mean_absolute_difference_as_percent_of_the_mean_size": null, "mean_absolute_difference_in_changes_between_members_as_percent_of_their_mean_size": null}, "HSE06 against r²SCAN+rVV10": {"on_each_member's_sign": {"agree": 0, "disagree": 0, "too_close_to_tell": 3}, "on_each_pair's_order": {"agree": 0, "disagree": 0, "too_close_to_tell": 3}, "mean_difference": 0.0, "mean_absolute_difference_as_percent_of_the_mean_size": null, "mean_absolute_difference_in_changes_between_members_as_percent_of_their_mean_size": null}, "RPA@r²SCAN against r²SCAN+rVV10": {"on_each_member's_sign": {"agree": 0, "disagree": 0, "too_close_to_tell": 2}, "on_each_pair's_order": {"agree": 0, "disagree": 0, "too_close_to_tell": 1}, "mean_difference": 0.0, "mean_absolute_difference_as_percent_of_the_mean_size": null, "mean_absolute_difference_in_changes_between_members_as_percent_of_their_mean_size": null}}}, {"quantity": "the polar phase's gap, in eV", "methods_and_checks": ["DFT, from structures that the learned potential PET-MAD proposed. Each semilocal functional has its own relaxations, and any other method is a single point on those of r²SCAN+rVV10. A film is a bulk cell, strained from its own composition's stress-free polar phase. The gap counts a defect's level. The nearest checks against measurements follow. The HSE06 gap, against a film of Hf0.5Zr0.5O2: 6% too high on 1 value (mark 10%). This met our marks."], "members": [{"member": "Hf0.5Zr0.5O2", "r²SCAN+rVV10": 4.6, "r²SCAN": 4.59, "PBEsol": 4.04, "LDA": 4.06, "HSE06": 5.74}, {"member": "HfO2", "r²SCAN+rVV10": 4.99, "r²SCAN": 4.99, "PBEsol": 4.39, "LDA": 4.37, "HSE06": 6.16, "G₀W₀@r²SCAN": 6.5}, {"member": "ZrO2", "r²SCAN+rVV10": 4.39, "r²SCAN": 4.39, "PBEsol": 3.85, "LDA": 3.89, "HSE06": 5.51, "G₀W₀@r²SCAN": 5.79}], "agreement": {"margin": 0.03, "all methods": {"on_each_member's_sign": {"agree": 3, "disagree": 0}, "on_each_pair's_order": {"agree": 3, "disagree": 0}}, "r²SCAN against r²SCAN+rVV10": {"on_each_member's_sign": {"agree": 3, "disagree": 0}, "on_each_pair's_order": {"agree": 3, "disagree": 0}, "mean_difference": -0.00333, "mean_absolute_difference_as_percent_of_the_mean_size": 0.1, "mean_absolute_difference_in_changes_between_members_as_percent_of_their_mean_size": 1.7}, "PBEsol against r²SCAN+rVV10": {"on_each_member's_sign": {"agree": 3, "disagree": 0}, "on_each_pair's_order": {"agree": 3, "disagree": 0}, "mean_difference": -0.567, "mean_absolute_difference_as_percent_of_the_mean_size": 12.2, "mean_absolute_difference_in_changes_between_members_as_percent_of_their_mean_size": 10.0}, "LDA against r²SCAN+rVV10": {"on_each_member's_sign": {"agree": 3, "disagree": 0}, "on_each_pair's_order": {"agree": 3, "disagree": 0}, "mean_difference": -0.553, "mean_absolute_difference_as_percent_of_the_mean_size": 11.9, "mean_absolute_difference_in_changes_between_members_as_percent_of_their_mean_size": 20.0}, "HSE06 against r²SCAN+rVV10": {"on_each_member's_sign": {"agree": 3, "disagree": 0}, "on_each_pair's_order": {"agree": 3, "disagree": 0}, "mean_difference": 1.14, "mean_absolute_difference_as_percent_of_the_mean_size": 24.5, "mean_absolute_difference_in_changes_between_members_as_percent_of_their_mean_size": 8.3}, "G₀W₀@r²SCAN against r²SCAN+rVV10": {"on_each_member's_sign": {"agree": 2, "disagree": 0}, "on_each_pair's_order": {"agree": 1, "disagree": 0}, "mean_difference": 1.46, "mean_absolute_difference_as_percent_of_the_mean_size": 31.0, "mean_absolute_difference_in_changes_between_members_as_percent_of_their_mean_size": 18.3}}}, {"quantity": "the barrier to uniform reversal by the tetragonal structure, in meV per formula unit", "methods_and_checks": ["DFT, from structures that the learned potential PET-MAD proposed. Each semilocal functional has its own relaxations, and any other method is a single point on those of r²SCAN+rVV10. A film is a bulk cell, strained from its own composition's stress-free polar phase. A barrier is its top over the starting state, so it leaves out the larger climb from any lower structure on the way. Barriers have no measured values. The nearest checks against measurements follow, for r²SCAN+rVV10. The steepest slope of a uniform reversal's energy against its polarisation, on the route where it's least, against the coercive fields along c of (111) HfO2 films with Ce, Y or Zr: 7.7 times as large on 5 values (mark 50%). This missed our marks. Films switch by nuclei and moving walls."], "members": [{"member": "Hf0.5Zr0.5O2", "r²SCAN+rVV10": 65.2, "r²SCAN": 64.4, "PBEsol": 61.3, "LDA": 58.4, "HSE06": 61.3}, {"member": "HfO2", "r²SCAN+rVV10": 89.5, "r²SCAN": 88.6, "PBEsol": 82.8, "LDA": 81.5, "HSE06": 82.4, "RPA@r²SCAN": 86.8}, {"member": "ZrO2", "r²SCAN+rVV10": 45.2, "r²SCAN": 43.8, "PBEsol": 43.4, "LDA": 40.1, "HSE06": 42.6, "RPA@r²SCAN": 47.4}], "agreement": {"margin": 2.0, "all methods": {"on_each_member's_sign": {"agree": 3, "disagree": 0}, "on_each_pair's_order": {"agree": 3, "disagree": 0}}, "r²SCAN against r²SCAN+rVV10": {"on_each_member's_sign": {"agree": 3, "disagree": 0}, "on_each_pair's_order": {"agree": 3, "disagree": 0}, "mean_difference": -1.03, "mean_absolute_difference_as_percent_of_the_mean_size": 1.6, "mean_absolute_difference_in_changes_between_members_as_percent_of_their_mean_size": 1.4}, "PBEsol against r²SCAN+rVV10": {"on_each_member's_sign": {"agree": 3, "disagree": 0}, "on_each_pair's_order": {"agree": 3, "disagree": 0}, "mean_difference": -4.13, "mean_absolute_difference_as_percent_of_the_mean_size": 6.2, "mean_absolute_difference_in_changes_between_members_as_percent_of_their_mean_size": 11.1}, "LDA against r²SCAN+rVV10": {"on_each_member's_sign": {"agree": 3, "disagree": 0}, "on_each_pair's_order": {"agree": 3, "disagree": 0}, "mean_difference": -6.63, "mean_absolute_difference_as_percent_of_the_mean_size": 10.0, "mean_absolute_difference_in_changes_between_members_as_percent_of_their_mean_size": 6.5}, "HSE06 against r²SCAN+rVV10": {"on_each_member's_sign": {"agree": 3, "disagree": 0}, "on_each_pair's_order": {"agree": 3, "disagree": 0}, "mean_difference": -4.53, "mean_absolute_difference_as_percent_of_the_mean_size": 6.8, "mean_absolute_difference_in_changes_between_members_as_percent_of_their_mean_size": 10.2}, "RPA@r²SCAN against r²SCAN+rVV10": {"on_each_member's_sign": {"agree": 2, "disagree": 0}, "on_each_pair's_order": {"agree": 1, "disagree": 0}, "mean_difference": -0.25, "mean_absolute_difference_as_percent_of_the_mean_size": 3.6, "mean_absolute_difference_in_changes_between_members_as_percent_of_their_mean_size": 11.1}}}, {"quantity": "the barrier to uniform reversal across the cation planes, in meV per formula unit", "methods_and_checks": ["DFT, from structures that the learned potential PET-MAD proposed. Each semilocal functional has its own relaxations, and any other method is a single point on those of r²SCAN+rVV10. A film is a bulk cell, strained from its own composition's stress-free polar phase. A barrier is its top over the starting state, so it leaves out the larger climb from any lower structure on the way. Barriers have no measured values. The nearest checks against measurements follow, for r²SCAN+rVV10. The steepest slope of a uniform reversal's energy against its polarisation, on the route where it's least, against the coercive fields along c of (111) HfO2 films with Ce, Y or Zr: 7.7 times as large on 5 values (mark 50%). This missed our marks. Films switch by nuclei and moving walls."], "members": [{"member": "Hf0.5Zr0.5O2", "r²SCAN+rVV10": 148.4, "r²SCAN": 159.8, "PBEsol": 153.1, "LDA": 153.1, "HSE06": 178.3}, {"member": "HfO2", "r²SCAN+rVV10": 168.9, "r²SCAN": 180.6, "PBEsol": 172.0, "LDA": 172.0, "HSE06": 197.2, "RPA@r²SCAN": 183.4}, {"member": "ZrO2", "r²SCAN+rVV10": 128.7, "r²SCAN": 140.1, "PBEsol": 135.0, "LDA": 134.9, "HSE06": 160.7, "RPA@r²SCAN": 146.4}], "agreement": {"margin": 2.0, "all methods": {"on_each_member's_sign": {"agree": 3, "disagree": 0}, "on_each_pair's_order": {"agree": 3, "disagree": 0}}, "r²SCAN against r²SCAN+rVV10": {"on_each_member's_sign": {"agree": 3, "disagree": 0}, "on_each_pair's_order": {"agree": 3, "disagree": 0}, "mean_difference": 11.5, "mean_absolute_difference_as_percent_of_the_mean_size": 7.7, "mean_absolute_difference_in_changes_between_members_as_percent_of_their_mean_size": 0.7}, "PBEsol against r²SCAN+rVV10": {"on_each_member's_sign": {"agree": 3, "disagree": 0}, "on_each_pair's_order": {"agree": 3, "disagree": 0}, "mean_difference": 4.7, "mean_absolute_difference_as_percent_of_the_mean_size": 3.2, "mean_absolute_difference_in_changes_between_members_as_percent_of_their_mean_size": 8.0}, "LDA against r²SCAN+rVV10": {"on_each_member's_sign": {"agree": 3, "disagree": 0}, "on_each_pair's_order": {"agree": 3, "disagree": 0}, "mean_difference": 4.67, "mean_absolute_difference_as_percent_of_the_mean_size": 3.1, "mean_absolute_difference_in_changes_between_members_as_percent_of_their_mean_size": 7.7}, "HSE06 against r²SCAN+rVV10": {"on_each_member's_sign": {"agree": 3, "disagree": 0}, "on_each_pair's_order": {"agree": 3, "disagree": 0}, "mean_difference": 30.1, "mean_absolute_difference_as_percent_of_the_mean_size": 20.2, "mean_absolute_difference_in_changes_between_members_as_percent_of_their_mean_size": 9.2}, "RPA@r²SCAN against r²SCAN+rVV10": {"on_each_member's_sign": {"agree": 2, "disagree": 0}, "on_each_pair's_order": {"agree": 1, "disagree": 0}, "mean_difference": 16.1, "mean_absolute_difference_as_percent_of_the_mean_size": 10.8, "mean_absolute_difference_in_changes_between_members_as_percent_of_their_mean_size": 8.0}}}, {"quantity": "the barrier on the lowest free path found, in meV per formula unit", "methods_and_checks": ["DFT, from structures that the learned potential PET-MAD proposed. Each semilocal functional has its own relaxations, and any other method is a single point on those of r²SCAN+rVV10. A film is a bulk cell, strained from its own composition's stress-free polar phase. A barrier is its top over the starting state, so it leaves out the larger climb from any lower structure on the way. On a free path the rows of atoms needn't reverse in step, so its barrier depends on the cell's size. The main method is r²SCAN+rVV10. The other methods have only the saddle that is highest in the main one. Barriers have no measured values. The nearest checks against measurements follow, for r²SCAN+rVV10. The steepest slope of a uniform reversal's energy against its polarisation, on the route where it's least, against the coercive fields along c of (111) HfO2 films with Ce, Y or Zr: 7.7 times as large on 5 values (mark 50%). This missed our marks. Films switch by nuclei and moving walls."], "members": [{"member": "Hf0.5Zr0.5O2", "r²SCAN+rVV10": 33.2, "r²SCAN": 33.3, "PBEsol": 30.4, "LDA": 33.4, "HSE06": 36.0}, {"member": "HfO2", "r²SCAN+rVV10": 35.9, "r²SCAN": 35.7, "PBEsol": 32.8, "LDA": 35.6, "HSE06": 38.0}, {"member": "ZrO2", "r²SCAN+rVV10": 30.9, "r²SCAN": 31.4, "PBEsol": 28.5, "LDA": 31.7, "HSE06": 34.8}], "agreement": {"margin": 2.0, "all methods": {"on_each_member's_sign": {"agree": 3, "disagree": 0}, "on_each_pair's_order": {"agree": 1, "disagree": 0, "too_close_to_tell": 2}}, "r²SCAN against r²SCAN+rVV10": {"on_each_member's_sign": {"agree": 3, "disagree": 0}, "on_each_pair's_order": {"agree": 2, "disagree": 0, "too_close_to_tell": 1}, "mean_difference": 0.133, "mean_absolute_difference_as_percent_of_the_mean_size": 0.8, "mean_absolute_difference_in_changes_between_members_as_percent_of_their_mean_size": 14.0}, "PBEsol against r²SCAN+rVV10": {"on_each_member's_sign": {"agree": 3, "disagree": 0}, "on_each_pair's_order": {"agree": 2, "disagree": 0, "too_close_to_tell": 1}, "mean_difference": -2.77, "mean_absolute_difference_as_percent_of_the_mean_size": 8.3, "mean_absolute_difference_in_changes_between_members_as_percent_of_their_mean_size": 14.0}, "LDA against r²SCAN+rVV10": {"on_each_member's_sign": {"agree": 3, "disagree": 0}, "on_each_pair's_order": {"agree": 2, "disagree": 0, "too_close_to_tell": 1}, "mean_difference": 0.233, "mean_absolute_difference_as_percent_of_the_mean_size": 1.3, "mean_absolute_difference_in_changes_between_members_as_percent_of_their_mean_size": 22.0}, "HSE06 against r²SCAN+rVV10": {"on_each_member's_sign": {"agree": 3, "disagree": 0}, "on_each_pair's_order": {"agree": 1, "disagree": 0, "too_close_to_tell": 2}, "mean_difference": 2.93, "mean_absolute_difference_as_percent_of_the_mean_size": 8.8, "mean_absolute_difference_in_changes_between_members_as_percent_of_their_mean_size": 36.0}}}, {"quantity": "the polarisation that reverses by the tetragonal structure, in μC/cm²", "methods_and_checks": ["DFT, from structures that the learned potential PET-MAD proposed. Each semilocal functional has its own relaxations, and any other method is a single point on those of r²SCAN+rVV10. A film is a bulk cell, strained from its own composition's stress-free polar phase. The nearest checks against measurements follow, for r²SCAN+rVV10. The polarisation by the tetragonal route, against spontaneous ones inferred from Y-doped HfO2 films: 12% off on 3 values (mark 20%). This met our marks. That polarisation, against √3 times the remanent one of (111) HfO2 films with Ce, Y or Zr: 2.1 times as large on 5 values (mark 20%); the changes are 46% off; 2 of 2 go the right way. This missed our marks. A remanent value counts only the part of a film that is polar and switches."], "members": [{"member": "Hf0.5Zr0.5O2", "r²SCAN+rVV10": 57.2, "r²SCAN": 55.5, "PBEsol": 57.6, "LDA": 59.4}, {"member": "HfO2", "r²SCAN+rVV10": 57.2, "r²SCAN": 55.4, "PBEsol": 57.5, "LDA": 59.6}, {"member": "ZrO2", "r²SCAN+rVV10": 57.2, "r²SCAN": 55.5, "PBEsol": 57.8, "LDA": 59.2}], "agreement": {"margin": 0.3, "all methods": {"on_each_member's_sign": {"agree": 3, "disagree": 0}, "on_each_pair's_order": {"agree": 0, "disagree": 0, "too_close_to_tell": 3}}, "r²SCAN against r²SCAN+rVV10": {"on_each_member's_sign": {"agree": 3, "disagree": 0}, "on_each_pair's_order": {"agree": 0, "disagree": 0, "too_close_to_tell": 3}, "mean_difference": -1.73, "mean_absolute_difference_as_percent_of_the_mean_size": 3.0, "mean_absolute_difference_in_changes_between_members_as_percent_of_their_mean_size": null}, "PBEsol against r²SCAN+rVV10": {"on_each_member's_sign": {"agree": 3, "disagree": 0}, "on_each_pair's_order": {"agree": 0, "disagree": 0, "too_close_to_tell": 3}, "mean_difference": 0.433, "mean_absolute_difference_as_percent_of_the_mean_size": 0.8, "mean_absolute_difference_in_changes_between_members_as_percent_of_their_mean_size": null}, "LDA against r²SCAN+rVV10": {"on_each_member's_sign": {"agree": 3, "disagree": 0}, "on_each_pair's_order": {"agree": 0, "disagree": 0, "too_close_to_tell": 3}, "mean_difference": 2.2, "mean_absolute_difference_as_percent_of_the_mean_size": 3.8, "mean_absolute_difference_in_changes_between_members_as_percent_of_their_mean_size": null}}}, {"quantity": "the polarisation that reverses across the cation planes, in μC/cm²", "methods_and_checks": ["DFT, from structures that the learned potential PET-MAD proposed. Each semilocal functional has its own relaxations, and any other method is a single point on those of r²SCAN+rVV10. A film is a bulk cell, strained from its own composition's stress-free polar phase. The nearest checks against measurements follow, for r²SCAN+rVV10. The polarisation by the tetragonal route, against spontaneous ones inferred from Y-doped HfO2 films: 12% off on 3 values (mark 20%). This met our marks. That polarisation, against √3 times the remanent one of (111) HfO2 films with Ce, Y or Zr: 2.1 times as large on 5 values (mark 20%); the changes are 46% off; 2 of 2 go the right way. This missed our marks. A remanent value counts only the part of a film that is polar and switches."], "members": [{"member": "Hf0.5Zr0.5O2", "r²SCAN+rVV10": 66.4, "r²SCAN": 67.5, "PBEsol": 66.3, "LDA": 66.5}, {"member": "HfO2", "r²SCAN+rVV10": 67.3, "r²SCAN": 68.4, "PBEsol": 67.2, "LDA": 67.2}, {"member": "ZrO2", "r²SCAN+rVV10": 65.4, "r²SCAN": 66.5, "PBEsol": 65.4, "LDA": 65.8}], "agreement": {"margin": 0.3, "all methods": {"on_each_member's_sign": {"agree": 3, "disagree": 0}, "on_each_pair's_order": {"agree": 3, "disagree": 0}}, "r²SCAN against r²SCAN+rVV10": {"on_each_member's_sign": {"agree": 3, "disagree": 0}, "on_each_pair's_order": {"agree": 3, "disagree": 0}, "mean_difference": 1.1, "mean_absolute_difference_as_percent_of_the_mean_size": 1.7, "mean_absolute_difference_in_changes_between_members_as_percent_of_their_mean_size": 0.0}, "PBEsol against r²SCAN+rVV10": {"on_each_member's_sign": {"agree": 3, "disagree": 0}, "on_each_pair's_order": {"agree": 3, "disagree": 0}, "mean_difference": -0.0667, "mean_absolute_difference_as_percent_of_the_mean_size": 0.1, "mean_absolute_difference_in_changes_between_members_as_percent_of_their_mean_size": 5.3}, "LDA against r²SCAN+rVV10": {"on_each_member's_sign": {"agree": 3, "disagree": 0}, "on_each_pair's_order": {"agree": 3, "disagree": 0}, "mean_difference": 0.133, "mean_absolute_difference_as_percent_of_the_mean_size": 0.3, "mean_absolute_difference_in_changes_between_members_as_percent_of_their_mean_size": 26.3}}}]}